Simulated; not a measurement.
{"formula": "CsNdZnTe3", "space_group": "Cmcm", "property": "large polarons", "method": {"name": "r²SCAN+rVV10, by Fröhlich's model and Feynman's solution of it, from the band masses, the Born charges and the vibrations at Γ, with the response to a field in r²SCAN", "program": "our DFT code", "known_error": "In our tests on six simple semiconductors and halides, the electrons' coupling lay within 20% of the value that follows from measurements in five (listed by Devreese, arXiv:cond-mat/0004497) and was half of it in CuCl (whose measured phonon we took from memory), and holes, edges of d or f bands and compounds of Pb, Bi or Po weren't tested; none of those tests used our PAW files with 4f in the core."}, "notes": ["Spin–orbit coupling is left out. Where an edge is made of the levels of Te, other than s levels, it can change that carrier's mass severalfold, and the other values change with the mass.", "With 4f held in the core, the band edges are those of the other electrons, and the real crystal may have a 4f level between them.", "Masses are in electron masses, at the polar phonons' energy from each band edge, and α is the Fröhlich coupling. The model leaves out short-range forces, which can trap a carrier whatever its α.", "Here k is in the reciprocal vectors of the cell that is given.", "The remaining notes are on the crystal's structure and ground state.", "Nd is calculated as trivalent, with its 4f electrons held in the core, so their moment and levels are left out. Its PAW file is pslibrary's, regenerated with an added f projector that was set by agreement with VASP.", "The gap in r²SCAN+rVV10 is typically 20 to 30% too narrow, by our tests.", "With spin–orbit coupling a gap in r²SCAN+rVV10 is usually too narrow, so it needn't be nearer the real one than the gap without.", "The ground state's values with spin–orbit coupling are our DFT code's without it, plus the changes that VASP finds in r²SCAN, since our DFT code can't add it with our PAW files that hold 4f electrons in the core."], "caution": "Some of these results are doubtful; see the notes after them.", "values": {"electron_frohlich_coupling": null, "electron_polaron_binding_meV": null, "electron_polaron_mass_m_e": null, "hole_frohlich_coupling": 1.74, "hole_polaron_binding_meV": 29, "hole_polaron_mass_m_e": 0.66, "mean_longitudinal_polar_phonon_meV": 17}, "structure": {"cell": {"a": 4.471, "b": 16.694, "c": 11.918}, "sites": [["Cs", "4c", 0, 0.2574, 0.25], ["Nd", "4a", 0, 0, 0], ["Zn", "4c", 0, 0.5407, 0.25], ["Te", "4c", 0, 0.9418, 0.25], ["Te", "8f", 0, 0.3736, 0.5635]], "relaxed_in": "r²SCAN+rVV10", "starting_structure": "a measured one from the Crystallography Open Database"}, "ground_state": {"method": "r²SCAN+rVV10", "program": "our DFT code", "energy_above_hull_meV_per_atom": 0, "magnetic_order_without_4f_moments": "none"}, "notes_on_the_results": {"notes": ["ε∞ is 6.16 and ε₀ is 12.1, and 1/ε∞ − 1/ε₀, as a mean over directions, is 0.0782. The longitudinal polar modes that screen most lie between 9 and 23 meV.", "Electrons, at the zone-boundary point k = (0, 1, 0): the conductivity mass is 0.50, and α uses ⟨√m⟩² = 0.62. Summed over the polar modes, α is 1.79, and with a mean phonon of 17 meV the length √(ħ/2mω) is 19.2 Å. The polaron is bound by 30.5 meV, and its mass is 0.78. With the band's anisotropy, the coupling is taken to add to the polaron's mass as α = 2.27 would in a round band. By direction and band, the masses run from about 0.23 to 1.4 or more, so one mass stands for them only roughly. None of these numbers for the electrons counts as a value, since in r²SCAN+rVV10 another valley at Γ, or a flat stretch of the band, lies within 0.05 eV of their edge, and the model leaves that out.", "Holes, at Γ: the conductivity mass is 0.40, and α uses ⟨√m⟩² = 0.58. Summed over the polar modes, α is 1.74, and with a mean phonon of 16 meV the length √(ħ/2mω) is 19.9 Å. The polaron is bound by 29.4 meV, and its mass is 0.66. With the band's anisotropy, the coupling is taken to add to the polaron's mass as α = 2.52 would in a round band. By direction and band, the masses run from about 0.16 to 1.6 or more, so one mass stands for them only roughly.", "The remaining notes are on the crystal's structure and ground state.", "The ground state's band edges weren't searched for again with spin–orbit coupling, so its gap with that may be too wide."]}, "run_times": {"this_property": ["Our DFT code, r²SCAN+rVV10 finite-difference Γ-point phonons with their ground state (12 atoms, 48 k-points): 4.1 min on 16 vCPUs (AMD EPYC).", "Our DFT code, r²SCAN DFPT permittivity and Born charges with their ground state (12 atoms, 48 k-points, 256-point k-mesh for the field's response in a reduced basis): 4.5 min on 16 vCPUs (AMD EPYC).", "Our DFT code, r²SCAN+rVV10 single point with band energies, 2 runs (12 atoms, 24 k-points, bands at 56 k-points): 7 to 25 s each on 16 vCPUs.", "Our DFT code, r²SCAN+rVV10 single point with band energies, 2 runs (12 atoms, 24 k-points, bands at 4 k-points): 14 to 20 s each on 4 vCPUs (Intel Xeon).", "Together these used 2.5 vCPU-hours."]}}